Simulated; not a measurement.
{"formula": "AgAu5Ga2", "space_group": "Immm", "property": "Mössbauer parameters", "of": {"nucleus": "197Au"}, "method": {"name": "r²SCAN", "program": "dft", "known_error": "Those of linear gold(I) were 11 to 38% too small, and those of square-planar gold(III) up to 1.9 mm/s off, most of all where the measured one is near zero."}, "notes": ["Spin–orbit coupling is left out, which can move the gradients at and beside Au. In our tests it moved some heavy elements' by next to nothing, and Bi's in Bi₂Se₃ by over half."], "caution": "Some of these results are doubtful; see the notes after them.", "structure": {"cell": {"a": 3.082, "b": 8.322, "c": 10.874}, "sites": [["Ag", "2a", 0, 0, 0], ["Au", "2d", 0.5, 0, 0.5], ["Au", "8l", 0, 0.2459, 0.3695], ["Ga", "4j", 0.5, 0, 0.259]], "relaxed_in": "r²SCAN", "starting_structure": "a calculated one from the Alexandria database"}, "values": {"sites": {"Au1": {"isomer_shift_mm_per_s": null, "quadrupole_splitting_mm_per_s": -0.28, "Vzz_1e21_V_per_m2": -2.67, "asymmetry": 0.02, "Vzz_axis": "along b"}, "Au2": {"isomer_shift_mm_per_s": null, "quadrupole_splitting_mm_per_s": -0.75, "Vzz_1e21_V_per_m2": -7.06, "asymmetry": 0.04, "Vzz_axis": "at 37° to its shortest bond (to Ga)"}}}, "ground_state": {"method": "r²SCAN", "program": "dft", "energy_above_hull_meV_per_atom": 68, "magnetic_order": "none"}, "notes_on_the_results": {"notes": ["The parameters are for atoms at rest. Velocities are for the γ ray of 77.3 keV. The splitting has the sign of eQVzz, for the ground level's tabulated quadrupole moment Q of +547 mb (Stone, IAEA, INDC(NDS)-0833, 2021). A site's number counts its element's sites in the structure's order.", "At Au1 the isomer shift comes out as −0.07 mm/s.", "At Au1, a coarser mesh of k-points changes the quadrupole splitting by 0.03 mm/s.", "At Au2 the isomer shift comes out as +0.52 mm/s.", "By Löwdin's projections in the DFT code, Au1's d orbitals hold 9.71 electrons, and dxy + dx²−y² − (dxz + dyz)/2 − dz² is −0.04, with z along the axis of Vzz; Au2's d orbitals hold 9.70 electrons, and dxy + dx²−y² − (dxz + dyz)/2 − dz² is +0.02, with z along the axis of Vzz. These counts move charge from anions to cations, so they compare only between sites with like neighbours, and to about 0.03 electron. A positive imbalance makes Vzz more positive, but uneven p orbitals, which aren't counted, often outweigh it.", "The isomer shift is against a source in Pt, from the density at the nucleus by a straight line that is fitted to the measured shifts of 12 sites. It misses those by nearly a fifth of their range, so the shift isn't given as a value."]}, "run_times": {"this_property": ["r²SCAN single point with electric field gradients (8 atoms, 3,000 k-points): 3.7 min on 4 vCPUs (Intel Xeon).", "r²SCAN single point with electric field gradients on a coarser k-mesh as a check (8 atoms, 1,500 k-points): 25 s on 4 vCPUs (AMD EPYC).", "r²SCAN single point (8 atoms, 648 k-points): 48 s on 4 vCPUs (AMD EPYC).", "Together these used 20 vCPU-minutes."]}}